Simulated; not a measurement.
{"formula": "Pt2Te3Se", "space_group": "C2/m", "property": "relaxed structure and formation energy", "method": {"name": "r²SCAN+rVV10", "program": "our DFT code", "known_error": "On layered crystals in our tests, it missed measured formation enthalpies by 0.08 eV per atom and volumes by 1.9% on average. Its competing phases and elements may have used any of our builds. Put on one zero, their energies agreed within 0.13 meV per atom in nine of ten, but about one magnetic run in fifty ended in another state."}, "notes": ["A learned potential took the relaxation's first steps, and DFT finished it. No distortion of lower symmetry was looked for, except any that an order of spins or orbitals brings, so the crystal may be unstable against one.", "The values with spin–orbit coupling rest on a further run, with no atom moved. All the others leave it out. In our tests on six compounds, our DFT code and VASP differed by 0.01 eV per atom on average in the coupling's effect on the formation energy.", "The hull is built from a list of measured and predicted phases of these elements, in the same method. Most of those were relaxed by a learned potential and then loosely by DFT, which in a few left the potential's cell as it was.", "In our tests the cohesive energies of 22 transition metals missed by 0.4 eV per atom on average, and a compound carries its elements' errors in proportion.", "The states at the Fermi level are averaged over about 0.1 eV.", "A label such as Pt1 counts that element's sites, in the structure's order.", "The formation energy is relative to fcc Pt, trigonal Te and trigonal Se.", "Our list of phases has no other structure of this formula, so none was compared."], "structure": {"cell": {"a": 12.57, "b": 3.976, "c": 12.531, "beta": 113.6}, "sites": [["Pt", "4i", 0.1214, 0, 0.3727], ["Pt", "4i", 0.3753, 0, 0.1263], ["Te", "4i", 0.1109, 0, 0.7258], ["Te", "4i", 0.1429, 0, 0.0243], ["Te", "4i", 0.3549, 0, 0.4769], ["Se", "4i", 0.4014, 0, 0.7685]], "relaxed_in": "r²SCAN+rVV10", "before_relaxation": {"source": "a calculated one from the Alexandria database", "space_group": "C2/m", "cell": {"a": 12.633, "b": 4.028, "c": 12.629, "beta": 113.13}, "sites": [["Pt", "4i", 0.1217, 0, 0.3726], ["Pt", "4i", 0.3753, 0, 0.1262], ["Te", "4i", 0.1107, 0, 0.7263], ["Te", "4i", 0.1428, 0, 0.0237], ["Te", "4i", 0.3552, 0, 0.4775], ["Se", "4i", 0.4011, 0, 0.7678]]}}, "values": {"formation_energy_eV_per_atom": -0.415, "energy_above_hull_meV_per_atom": 16, "cohesive_energy_eV_per_atom": 4.16, "band_gap_eV": 0.0, "states_at_fermi_level_per_eV_per_atom": 0.36, "unenhanced_sommerfeld_coefficient_mJ_per_K2_per_mol_of_atoms": 0.86, "density_g_per_cm3": 9.86, "volume_Å3_per_atom": 23.91, "magnetic_order": "none", "formation_energy_with_spin_orbit_eV_per_atom": -0.393, "band_gap_with_spin_orbit_eV": 0.0, "states_at_fermi_level_with_spin_orbit_per_eV_per_atom": 0.37, "dimensions_of_bonding": 2, "is_polar": false, "nearest_neighbours_Å": {"Pt–Se": 2.58, "Pt–Te": 2.67}, "neighbours": {"Pt1": "2 Se at 2.60 Å and 4 Te (2 at 2.67, 1 at 2.68 and 1 at 2.69 Å) [PtSe₂Te₄ octahedron, angles 82 to 100°]", "Pt2": "1 Se at 2.58 Å and 5 Te (3 at 2.68 and 2 at 2.69 Å) [PtSeTe₅ octahedron, angles 84 to 97°]", "Te1": "3 Pt at 2.68 Å", "Te2": "3 Pt (1 at 2.68 and 2 at 2.69 Å)", "Te3": "3 Pt (2 at 2.67 and 1 at 2.69 Å)", "Se": "3 Pt (1 at 2.58 and 2 at 2.60 Å)"}, "shortest_distances_of_other_pairs_Å": {"Pt–Pt": 3.93}, "lowest_mixture_of_other_formulas": [{"formula": "PtTe2", "space_group": "P-3m1", "share_of_atoms": 0.75, "formation_energy_eV_per_atom": -0.427, "structure_is_from": "the Materials Project"}, {"formula": "PtSe2", "space_group": "P-3m1", "share_of_atoms": 0.25, "formation_energy_eV_per_atom": -0.443, "structure_is_from": "the Materials Project"}], "energy_above_that_mixture_meV_per_atom": 16}, "notes_on_the_results": {"notes": ["Through its 4 Te and 2 Se, Pt1 shares edges with 6 Pt. Through its 5 Te and 1 Se, Pt2 shares edges with 6 Pt.", "The strongest bonds, judged by their lengths, form layers, and the shortest contact between those is Te–Te at 3.39 Å.", "No lower state came from starting with parallel spins."]}, "run_times": {"relaxation_and_ground_state": ["The learned potential PET-MAD, first guess at the structure, which DFT may not use (12 atoms): 18 s on 4 vCPUs (AMD EPYC).", "Our DFT code, r²SCAN+rVV10 single point (12 atoms, 36 k-points, spin-polarised): 23 s on 4 vCPUs (AMD EPYC).", "Our DFT code, r²SCAN+rVV10 single point, 3 runs (12 atoms, 135 k-points, light settings): from 10 s to 13 s (spin-polarised) on 16 vCPUs (AMD EPYC), summing to 34 s.", "Our DFT code, r²SCAN+rVV10 relaxation, 3 runs (12 atoms): from 12 s (144 k-points, 2 steps) to 31 s (144 k-points, 8 steps) on 16 vCPUs (AMD EPYC), summing to 69 s.", "Our DFT code, r²SCAN+rVV10 single point with band energies (12 atoms, 180 k-points, bands at 236 k-points): 25 s on 16 vCPUs (AMD EPYC).", "Our DFT code, r²SCAN+rVV10 single point with density of states (12 atoms, 100 k-points, 800-point k-mesh for the density of states): 22 s on 16 vCPUs (AMD EPYC).", "Our DFT code, r²SCAN+rVV10+SOC single point with density of states (12 atoms, 100 k-points, 800-point k-mesh for the density of states): 77 s on 16 vCPUs (AMD EPYC).", "Together these used 63 vCPU-minutes."]}}